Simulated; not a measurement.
{"material": "amorphous Si₅₀B₂₂Li₁₈Al₁₀ oxide", "nominal_atomic_percent": {"Al": 3.89, "B": 8.56, "Li": 7.0, "O": 61.09, "Si": 19.46}, "how_its_cells_were_made": "The learned potential PET-MAD-S 1.6 cooled 6 melts of about 103 atoms (starting temperature 4100 to 4500 K) at 110 to 120 K/ps, with its pressure corrected to DFT's, to 45% of their starting temperature, and then to 300 K in a few ps. VASP, in r²SCAN+rVV10 without spin, then relaxed each glass's atoms and volume at 0 K. Springs kept the hot anions from pairing. So fast a quench leaves more disorder than a real glass has, and the composition may really crystallise or unmix.", "cell": "Number 6 of 6. One cell's values scatter about the glass's.", "atoms_in_the_cell": {"Al": 4, "B": 9, "Li": 7, "O": 63, "Si": 20}, "structure": {"method": "A learned potential's quench, last relaxed in r²SCAN+rVV10 by our DFT code.", "cubic_cell_side_angstrom": 11.202, "positions_angstrom": {"Al": [[9.11, 7.68, 9.42], [1.43, 10.73, 10.58], [0.2, 8.0, 2.74], [3.75, 0.68, 8.86]], "B": [[7.36, 2.91, 4.18], [2.21, 7.28, 4.15], [3.64, 8.48, 5.88], [5.96, 10.79, 10.01], [0.53, 3.08, 7.07], [10.06, 6.17, 1.23], [11.19, 0.97, 4.47], [0.62, 8.19, 9.65], [5.08, 5.11, 0.89]], "Li": [[6.06, 5.59, 3.59], [6.11, 1.07, 7.65], [1.31, 9.69, 5.28], [6.58, 3.51, 10.22], [3.31, 6.68, 10.04], [8.45, 7.33, 3.53], [10.4, 9.24, 7.32]], "O": [[2.88, 0.01, 3.42], [7.66, 11.17, 7.44], [1.93, 8.0, 9.03], [6.25, 10.69, 2.39], [0.49, 9.27, 10.44], [8.29, 7.39, 10.95], [6.89, 1.82, 3.54], [3.58, 1.75, 10.2], [8.87, 3.38, 1.46], [0.92, 6.96, 3.94], [8.03, 2.92, 5.39], [7.34, 4.12, 3.46], [2.47, 8.14, 5.23], [2.62, 2.36, 2.23], [4.05, 9.35, 2.0], [4.47, 3.73, 6.66], [10.85, 7.22, 1.32], [5.74, 6.73, 7.03], [2.53, 10.57, 9.1], [6.75, 10.9, 5.01], [9.07, 9.35, 8.75], [2.31, 10.91, 0.83], [4.81, 8.32, 5.24], [3.48, 2.24, 4.78], [10.82, 7.37, 9.28], [1.77, 3.28, 6.53], [9.91, 8.65, 3.48], [5.28, 10.47, 11.15], [0.38, 2.36, 8.21], [9.88, 3.94, 3.9], [3.49, 1.34, 7.27], [10.24, 5.22, 0.27], [4.79, 4.94, 2.36], [0.21, 3.11, 1.39], [10.59, 3.6, 6.45], [2.02, 4.9, 2.25], [0.94, 9.67, 7.12], [5.8, 2.5, 8.69], [0.49, 0.94, 10.39], [4.94, 3.85, 0.15], [2.26, 3.74, 11.16], [1.47, 9.15, 2.61], [9.18, 9.95, 5.66], [9.11, 5.89, 2.3], [7.05, 8.78, 6.53], [5.29, 11.04, 8.87], [6.24, 4.9, 8.63], [3.27, 6.84, 3.39], [9.53, 0.78, 8.9], [7.35, 10.89, 10.06], [10.07, 1.5, 5.02], [3.86, 6.1, 0.64], [8.13, 6.74, 8.31], [6.94, 6.95, 4.55], [11.18, 10.81, 4.24], [3.75, 4.21, 9.09], [8.67, 11.01, 3.27], [1.04, 1.74, 4.19], [9.98, 2.92, 10.27], [3.54, 9.03, 7.14], [6.25, 8.31, 1.08], [5.93, 7.26, 9.73], [6.36, 5.71, 0.62]], "Si": [[3.65, 3.31, 10.47], [2.19, 9.31, 8.04], [8.8, 4.35, 2.75], [7.64, 10.19, 6.16], [10.73, 1.72, 9.44], [7.11, 0.2, 3.51], [6.72, 7.18, 0.01], [2.56, 1.57, 3.63], [9.67, 3.06, 5.25], [1.77, 3.5, 1.47], [10.17, 3.62, 0.48], [6.19, 7.64, 5.76], [8.44, 10.81, 8.87], [3.39, 5.76, 2.19], [5.09, 3.82, 8.18], [6.57, 6.47, 8.41], [2.64, 10.14, 2.17], [3.27, 2.63, 6.35], [9.71, 10.09, 4.11], [5.47, 9.7, 1.35]]}}, "density": {"method": "The volume that VASP's r²SCAN+rVV10 gave after the learned potential's quench.", "known_error": "It was 4% from the measured density (root mean square) in 45 oxide glasses and dense films.", "g_per_cm3": 2.15}, "thermal_conductivity": {"method": "Calculated by the harmonic theory of Allen and Feldman, in r²SCAN+rVV10 without spin, by our plane-wave PAW DFT code. That relaxed the cell's atoms again at its volume, to 0.003 eV/Å, and found its force constants by perturbation theory, at 500 eV and Γ. They were interpolated to 4×4×4 wavevectors, with the long-ranged forces of the Born charges. A mode's diffusivity sums its couplings to the others by the heat flux, and we gave that sum's delta function a Gaussian's standard deviation of 1.5 meV, which is four spacings of the lower half of the modes. The modes have Bose–Einstein statistics, and the structure is frozen at every temperature. Anharmonicity, the long free paths of sound waves, any electrons' heat and a film's interfaces are left out.", "known_error": "It usually reads low, and it failed its check on films. For about 55 bulk oxide glasses at room temperature, it gave a median 0.8 of the measured value, and 0.65 to 1.1 for eight in ten. About a quarter of those were measured as diffusivities, which we multiplied by our own heat capacities. For 19 oxide and nitride films the median was 0.8 too, but that range was 0.5 to 1.6, and it predicted the changes between one laboratory's films no better than assuming none. In–Zn and In–Ga–Zn oxides read 0.45 to 0.75, and no oxide of Hf or Zr could be checked. Other temperatures are nearly unchecked, and the cold values can be much lower still, as Si₃N₄'s was at 100 K.", "at_300_k_w_per_m_k": 0.777, "along_x_y_and_z_at_300_k_w_per_m_k": [0.805, 0.743, 0.783], "by_temperature_w_per_m_k": {"100 K": 0.386, "150 K": 0.535, "200 K": 0.641, "250 K": 0.718, "300 K": 0.777, "400 K": 0.858, "500 K": 0.909, "600 K": 0.942}}, "dielectric_response": {"method": "Perturbation theory in r²SCAN+rVV10 by our DFT code, on a shifted 2×2×2 mesh, with the ions' part from the harmonic modes at Γ. One soft mode can dominate that part in a cell.", "known_error": "These weren't themselves checked against measurements. In 356 oxide cells both constants were a median 2% above those of a method in VASP, whose static constant erred by about 25% against measured oxides. That one was 1.6 to 1.8 times too high for five of nine films with much La or Zr, and only 0.4 to 0.6 of the four highest measured constants, those of Nb₂O₅, SrTa₂O₆, LaLuO₃ and a bismuth borate.", "electronic_dielectric_constant": 2.19, "static_dielectric_constant": 4.88, "mean_born_charges_e": {"Al": 2.64, "B": 2.16, "Li": 1.06, "O": -1.58, "Si": 3.1}}, "run_times": ["r²SCAN+rVV10 relaxation, perturbation theory with a field and Allen–Feldman sums in our DFT code (103 atoms): 480 s on 16 vCPUs (AMD EPYC)."]}